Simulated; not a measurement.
{"material": "amorphous Ga₀.₉Y₀.₁O₁.₂₉N₀.₁₄ on GaN", "family": "amorphous insulators on GaN and silicon carbide", "design": {"channel": "GaN", "host": "Ga", "guest": "Y", "share": 0.1, "nitrogen": 0.1}, "what": "one cell of amorphous Ga₀.₉Y₀.₁O₁.₂₉N₀.₁₄", "formula": "Ga44Y5N7O63", "method": "Quenched from the melt with the learned potential PET-MAD, which also gave the vibrations, and relaxed with its cell in r²SCAN (our DFT code). The gap with vibrations is from one snapshot, so its difference from the gap at rest is noisy. A gap is at Γ. It passes over one filled level for every 20 anions, and up to as many empty ones that are spread over fewer than ten atoms. The optical permittivity is from r²SCAN in VASP.", "check_against_measurements": {"summary": "Barriers for holes were compared with 18 photoemission values from three groups, mostly of simple oxides on GaN. A change of insulator within one group's values was 0.63 eV off, against 1.03 eV for predicting no change, but among the metal oxides alone it was hardly better than predicting no change. Barriers for electrons failed the same check (1.6 eV off, no better than no change), and oxynitrides, the interface's own dipole and the other properties are unchecked.", "properties": {"barrier for holes": {"bar": "missed, with an error in a change of 0.63 eV, where 0.5 was allowed and predicting no change gives 1.03", "least_change_taken_as_resolved": "0.65 eV"}}, "failed": {"barrier for electrons": "an error in a change of 1.63 eV, against a bar of 0.50 and 1.60 for predicting no change"}}, "known_limit": "Against 12 measured cases on GaN and SiC, ten of this method's conduction edges were within about 0.8 eV, as often high as low. MgO's was about 3 eV too low, and that of an oxide of Al and Ti 1.5 eV too high. So a change in the barrier for electrons between insulators was no better than predicting none.", "caveats": ["By our own rule, a cell is partly crystallised if its cations' strongest Bragg peak is over half a perfect crystal's. Glassy ones have 0.15 to 0.4 of it, and some lie between.", "The hybrid's gaps of these glasses can miss those of real films by about 2 eV either way. Silica's is 9.9 eV against a measured 8.9 (Afanas'ev and Stesmans, 2000), and MgO's barriers on GaN are 2.3 eV for holes and 0.1 for electrons, against a measured 1.2 and 2.8 (Supardan and colleagues, 2019)."], "quench_ps": 14.7, "partly_crystallised": false, "density_g_cm3": 5.097, "optical_permittivity_zz": 3.728, "gap_ev": {"r2scan": 2.787, "hse06": 3.835, "dielectric_dependent_pbe0": 4.735, "dielectric_dependent_pbe0_with_vibrations": 4.541}, "cations": {"Ga": {"anions_around": 4.318, "median_bond_angstrom": 1.884}, "Y": {"anions_around": 6.6, "median_bond_angstrom": 2.336}}, "largest_force_left_ev_angstrom": 0.033, "structure_from_learned_potential": {"lattice_angstrom": [[11.45, 0.0, 0.0], [0.0, 11.45, 0.0], [0.0, 0.0, 11.45]], "sites_fractional": [["O", 0.9592, 0.6835, 0.2921], ["O", 0.8819, 0.4879, 0.4032], ["O", 0.0738, 0.3031, 0.9883], ["O", 0.8655, 0.3034, 0.6979], ["Ga", 0.2637, 0.1806, 0.1725], ["O", 0.2797, 0.1924, 0.3365], ["Ga", 0.2367, 0.8487, 0.5559], ["O", 0.5719, 0.723, 0.588], ["Ga", 0.6093, 0.4286, 0.0617], ["N", 0.3921, 0.1073, 0.0925], ["O", 0.503, 0.7517, 0.3293], ["O", 0.5681, 0.9541, 0.6887], ["Ga", 0.4668, 0.8286, 0.6652], ["O", 0.3827, 0.3351, 0.5867], ["Ga", 0.8705, 0.1254, 0.7043], ["O", 0.0084, 0.1437, 0.8273], ["Ga", 0.5667, 0.6556, 0.4429], ["Ga", 0.4122, 0.9421, 0.1395], ["Ga", 0.928, 0.7972, 0.1707], ["Ga", 0.1044, 0.0581, 0.5579], ["Ga", 0.6082, 0.6355, 0.7194], ["Y", 0.948, 0.338, 0.5165], ["Ga", 0.6159, 0.0888, 0.778], ["Ga", 0.2331, 0.2945, 0.6264], ["O", 0.1222, 0.6208, 0.0975], ["Ga", 0.6847, 0.9078, 0.1138], ["Ga", 0.015, 0.142, 0.9999], ["O", 0.6905, 0.9142, 0.4486], ["Ga", 0.3808, 0.8382, 0.3797], ["O", 0.7515, 0.3267, 0.2626], ["O", 0.9962, 0.9755, 0.9927], ["Ga", 0.0363, 0.6515, 0.9522], ["O", 0.1397, 0.1031, 0.1102], ["O", 0.5072, 0.0195, 0.8902], ["O", 0.3955, 0.8937, 0.5309], ["O", 0.152, 0.4974, 0.3365], ["Ga", 0.5277, 0.2582, 0.5916], ["Ga", 0.8096, 0.9588, 0.3562], ["N", 0.5318, 0.8438, 0.0902], ["O", 0.5551, 0.4921, 0.6684], ["O", 0.7586, 0.1165, 0.8593], ["O", 0.7527, 0.5797, 0.7512], ["Ga", 0.891, 0.6263, 0.6936], ["Ga", 0.2637, 0.6971, 0.0689], ["N", 0.801, 0.8795, 0.2164], ["O", 0.226, 0.3394, 0.1864], ["O", 0.6228, 0.2722, 0.0295], ["N", 0.2287, 0.7643, 0.4055], ["O", 0.7942, 0.1256, 0.3507], ["O", 0.9306, 0.4706, 0.1646], ["O", 0.3449, 0.5293, 0.7631], ["Ga", 0.1995, 0.8541, 0.8], ["Ga", 0.7509, 0.1656, 0.0103], ["O", 0.9836, 0.5004, 0.6558], ["O", 0.2759, 0.8568, 0.1054], ["O", 0.6937, 0.5398, 0.1409], ["O", 0.5332, 0.1952, 0.2887], ["O", 0.504, 0.1166, 0.5095], ["N", 0.1091, 0.9006, 0.651], ["Y", 0.1666, 0.5848, 0.7269], ["Ga", 0.1614, 0.3258, 0.3435], ["Ga", 0.7864, 0.4844, 0.2643], ["Y", 0.883, 0.8765, 0.8798], ["N", 0.2273, 0.984, 0.8954], ["Ga", 0.8824, 0.2195, 0.248], ["O", 0.4014, 0.9747, 0.2983], ["Ga", 0.143, 0.9463, 0.0614], ["O", 0.4849, 0.4448, 0.1614], ["O", 0.5558, 0.2401, 0.7501], ["O", 0.976, 0.7178, 0.7931], ["O", 0.0064, 0.2717, 0.3307], ["O", 0.6448, 0.3203, 0.5014], ["O", 0.8477, 0.3969, 0.9055], ["O", 0.9231, 0.7383, 0.0219], ["Y", 0.5237, 0.6511, 0.17], ["O", 0.705, 0.6204, 0.3673], ["Ga", 0.4192, 0.5328, 0.9012], ["Ga", 0.9342, 0.3724, 0.0381], ["Ga", 0.1634, 0.1094, 0.8032], ["Ga", 0.3622, 0.0822, 0.9289], ["O", 0.5726, 0.4827, 0.9129], ["O", 0.1506, 0.3666, 0.7494], ["Ga", 0.9521, 0.8699, 0.5929], ["Ga", 0.2013, 0.354, 0.9071], ["O", 0.8701, 0.9509, 0.7031], ["Ga", 0.4018, 0.4995, 0.604], ["O", 0.4347, 0.5594, 0.4493], ["Ga", 0.2696, 0.5985, 0.4011], ["O", 0.7159, 0.1184, 0.6371], ["O", 0.9712, 0.1417, 0.5715], ["O", 0.3063, 0.7797, 0.6996], ["Ga", 0.6677, 0.2378, 0.3699], ["Ga", 0.0497, 0.5601, 0.23], ["O", 0.3097, 0.4403, 0.985], ["Ga", 0.5538, 0.8588, 0.9239], ["O", 0.325, 0.608, 0.2166], ["N", 0.8881, 0.2121, 0.0842], ["Ga", 0.3269, 0.4579, 0.148], ["O", 0.1382, 0.324, 0.504], ["O", 0.4072, 0.6525, 0.0077], ["Y", 0.6887, 0.3853, 0.7784], ["O", 0.2162, 0.1345, 0.6514], ["Ga", 0.1039, 0.8739, 0.3528], ["O", 0.6647, 0.0701, 0.1092], ["O", 0.0685, 0.8761, 0.1979], ["O", 0.9552, 0.9066, 0.4304], ["Ga", 0.5401, 0.1708, 0.1298], ["O", 0.5275, 0.7489, 0.8075], ["Ga", 0.8587, 0.648, 0.4183], ["Ga", 0.9718, 0.3954, 0.7893], ["O", 0.18, 0.725, 0.9036], ["O", 0.7124, 0.8766, 0.95], ["O", 0.2459, 0.5516, 0.5596], ["Ga", 0.6321, 0.0104, 0.5521], ["O", 0.182, 0.9894, 0.437], ["O", 0.2784, 0.2115, 0.8725], ["O", 0.0609, 0.5073, 0.8843], ["O", 0.8892, 0.7184, 0.5597], ["Ga", 0.4144, 0.1165, 0.3771]]}, "structure_after_r2scan": {"lattice_angstrom": [[11.329, 0.096, -0.066], [0.096, 11.524, -0.134], [-0.066, -0.134, 11.526]], "sites_fractional": [["O", 0.9608, 0.683, 0.2907], ["O", 0.8854, 0.489, 0.4038], ["O", 0.0726, 0.3032, 0.9855], ["O", 0.8651, 0.3042, 0.6983], ["Ga", 0.2632, 0.1825, 0.1723], ["O", 0.2783, 0.1943, 0.3357], ["Ga", 0.238, 0.8438, 0.5584], ["O", 0.5748, 0.7229, 0.5856], ["Ga", 0.6085, 0.424, 0.0625], ["N", 0.392, 0.105, 0.0953], ["O", 0.5003, 0.7481, 0.3285], ["O", 0.5693, 0.9575, 0.687], ["Ga", 0.4704, 0.832, 0.6641], ["O", 0.381, 0.3364, 0.5875], ["Ga", 0.8719, 0.126, 0.7043], ["O", 0.0079, 0.1407, 0.8261], ["Ga", 0.5645, 0.6533, 0.4412], ["Ga", 0.4111, 0.9415, 0.1407], ["Ga", 0.9288, 0.795, 0.1702], ["Ga", 0.1048, 0.0557, 0.5582], ["Ga", 0.6075, 0.6378, 0.7166], ["Y", 0.946, 0.3378, 0.5169], ["Ga", 0.6154, 0.0912, 0.7786], ["Ga", 0.232, 0.2917, 0.627], ["O", 0.1204, 0.6234, 0.0965], ["Ga", 0.6866, 0.9073, 0.1129], ["Ga", 0.0152, 0.1432, 0.9974], ["O", 0.6898, 0.9183, 0.4462], ["Ga", 0.3796, 0.8403, 0.3792], ["O", 0.7516, 0.3266, 0.2673], ["O", 0.9945, 0.9774, 0.9924], ["Ga", 0.036, 0.6531, 0.9509], ["O", 0.1384, 0.1047, 0.1103], ["O", 0.5088, 0.0213, 0.89], ["O", 0.3951, 0.8925, 0.5314], ["O", 0.1558, 0.4988, 0.3349], ["Ga", 0.5276, 0.2581, 0.593], ["Ga", 0.8099, 0.9597, 0.3557], ["N", 0.5325, 0.8449, 0.088], ["O", 0.553, 0.4947, 0.6691], ["O", 0.7594, 0.113, 0.8607], ["O", 0.7534, 0.5808, 0.7498], ["Ga", 0.8897, 0.6271, 0.6895], ["Ga", 0.2646, 0.6967, 0.0699], ["N", 0.7987, 0.8736, 0.2197], ["O", 0.2278, 0.3407, 0.1865], ["O", 0.6192, 0.2676, 0.0338], ["N", 0.2289, 0.765, 0.4056], ["O", 0.798, 0.1255, 0.3478], ["O", 0.9323, 0.4687, 0.1662], ["O", 0.342, 0.5266, 0.7645], ["Ga", 0.2022, 0.8521, 0.8015], ["Ga", 0.7496, 0.1627, 0.011], ["O", 0.9814, 0.498, 0.656], ["O", 0.2744, 0.8571, 0.1044], ["O", 0.6955, 0.5352, 0.1399], ["O", 0.5338, 0.1922, 0.2916], ["O", 0.5009, 0.1171, 0.5112], ["N", 0.11, 0.9007, 0.6503], ["Y", 0.1626, 0.5829, 0.7287], ["Ga", 0.1619, 0.3281, 0.3447], ["Ga", 0.7873, 0.4826, 0.2654], ["Y", 0.8836, 0.8787, 0.8761], ["N", 0.228, 0.9837, 0.8951], ["Ga", 0.8838, 0.219, 0.2463], ["O", 0.402, 0.9738, 0.2994], ["Ga", 0.1396, 0.9472, 0.0652], ["O", 0.4857, 0.446, 0.1625], ["O", 0.556, 0.243, 0.7509], ["O", 0.9775, 0.7176, 0.7893], ["O", 0.0077, 0.272, 0.3308], ["O", 0.6453, 0.3179, 0.5048], ["O", 0.846, 0.3985, 0.9057], ["O", 0.9227, 0.7428, 0.019], ["Y", 0.5273, 0.6516, 0.1669], ["O", 0.7043, 0.618, 0.3654], ["Ga", 0.4176, 0.5287, 0.902], ["Ga", 0.9315, 0.3714, 0.0382], ["Ga", 0.165, 0.107, 0.8015], ["Ga", 0.3619, 0.0803, 0.9323], ["O", 0.5722, 0.4764, 0.9149], ["O", 0.1498, 0.3644, 0.7504], ["Ga", 0.9519, 0.8688, 0.5918], ["Ga", 0.2012, 0.3522, 0.9071], ["O", 0.8693, 0.9511, 0.7011], ["Ga", 0.3981, 0.5003, 0.6047], ["O", 0.4329, 0.558, 0.4509], ["Ga", 0.2692, 0.6008, 0.4038], ["O", 0.7156, 0.1201, 0.6386], ["O", 0.9711, 0.1422, 0.5724], ["O", 0.3106, 0.7804, 0.6995], ["Ga", 0.6697, 0.2377, 0.3715], ["Ga", 0.0525, 0.5601, 0.2269], ["O", 0.3087, 0.4401, 0.9856], ["Ga", 0.5548, 0.8617, 0.924], ["O", 0.3253, 0.6107, 0.212], ["N", 0.8876, 0.2142, 0.0831], ["Ga", 0.3263, 0.4588, 0.1482], ["O", 0.1382, 0.3275, 0.5048], ["O", 0.4086, 0.652, 0.0053], ["Y", 0.6885, 0.3881, 0.7769], ["O", 0.217, 0.1337, 0.6519], ["Ga", 0.1037, 0.8747, 0.3537], ["O", 0.6689, 0.0689, 0.1113], ["O", 0.066, 0.8796, 0.1997], ["O", 0.9546, 0.9046, 0.4317], ["Ga", 0.5408, 0.1677, 0.1333], ["O", 0.5307, 0.7542, 0.8046], ["Ga", 0.8604, 0.6485, 0.4151], ["Ga", 0.9706, 0.3968, 0.7902], ["O", 0.1801, 0.7247, 0.9028], ["O", 0.7149, 0.8766, 0.9506], ["O", 0.2429, 0.5593, 0.561], ["Ga", 0.6321, 0.0123, 0.5527], ["O", 0.1814, 0.9917, 0.4353], ["O", 0.2786, 0.209, 0.8749], ["O", 0.0597, 0.5084, 0.8844], ["O", 0.8891, 0.7179, 0.558], ["Ga", 0.414, 0.1167, 0.3769]]}, "run_times": ["r²SCAN and HSE06 on the channel's crystal in our DFT code (4 atoms): 11 s on 16 vCPUs (Intel Xeon).", "melt, quench and vibrations of the glass with PET-MAD, 6 runs (119 atoms): 2,063 to 3,114 s each on 4 vCPUs (AMD EPYC).", "r²SCAN relaxation of the glass in our DFT code, 6 runs (119 atoms): 244 to 648 s each on 16 vCPUs (Intel Xeon).", "levels of the glass in our DFT code, once with HSE06 and twice with dielectric-dependent PBE0, 6 runs (119 atoms): 579 to 1,473 s each on 16 vCPUs (Intel Xeon).", "melt and quench of the insulator on the channel with PET-MAD, 10 runs (303 atoms): 1,064 to 2,178 s each on 16 vCPUs (AMD EPYC).", "r²SCAN relaxation of the stack in our DFT code, 10 runs (393 atoms): 365 to 1,041 s each on 16 vCPUs (Intel Xeon)."]}